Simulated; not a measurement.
{"formula": "In3Ga8Sn", "space_group": "R3m", "property": "Bader charges", "method": {"name": "r²SCAN, with Bader's analysis of the density", "program": "our DFT code", "known_error": "In our tests on over 100 crystals, our DFT code's and VASP's mean charges of an element differed by 0.01 e in the median, and by about 0.3 e at most, in perchlorates, where our DFT code's match a calculation with all the electrons."}, "notes": ["Sites are numbered by element in the order of the structure's list, and are given only where an element's atoms differ by 0.05 e or more.", "A Bader charge is not an oxidation state: in a salt it's usually smaller, and in an alloy it also counts how the atoms share the space.", "Our own script averages the atoms' charges, and gives any maximum of the density on a bond between two like atoms of a non-metal or metalloid to those atoms.", "Electrons between the atoms, as in an electride, count as an atom's unless the density has a maximum there.", "The values leave out spin–orbit coupling.", "The remaining notes are on the crystal's structure and ground state.", "r²SCAN puts grey tin, the reference for Sn, about 0.1 eV per atom too far below white tin, the metal (against the real difference in Mehl et al., arXiv:2010.07168). So a metal's formation energy can be about 0.1 eV too high for each Sn atom, as our fit to measured intermetallics also finds, with a wide scatter. That changes its energy above the hull only where elemental Sn is a competing phase."], "structure": {"cell": {"a": 5.455, "c": 29.676}, "sites": [["In", "3a", 0, 0, 0], ["In", "3a", 0, 0, 0.1237], ["In", "3a", 0, 0, 0.497], ["Ga", "3a", 0, 0, 0.3133], ["Ga", "3a", 0, 0, 0.8136], ["Ga", "9b", 0.1674, 0.8326, 0.3956], ["Ga", "9b", 0.1671, 0.8329, 0.8955], ["Sn", "3a", 0, 0, 0.6186]], "relaxed_in": "r²SCAN", "starting_structure": "a calculated one from the Alexandria database"}, "values": {"mean_charges_e": {"In": 0.22, "Ga": -0.09, "Sn": 0.1}, "charges_of_unlike_sites_e": {"Ga1": -0.11, "Ga2": -0.14, "Ga3": -0.09, "Ga4": -0.08}, "mean_basin_volumes_Å3": {"In": 24.2, "Ga": 19.5, "Sn": 26.4}}, "ground_state": {"method": "r²SCAN", "program": "our DFT code", "energy_above_hull_meV_per_atom": 156, "magnetic_order": "none"}, "notes_on_the_results": {"notes": ["The remaining notes are on the crystal's structure and ground state.", "Started from a learned potential's guess instead, DFT relaxes the crystal into another form, with space group R3m and 21.78 Å³ per atom, which is 10 meV per atom lower, and which the energy above the hull doesn't count."]}, "run_times": {"this_property": ["Our DFT code, r²SCAN single point with Bader charges (12 atoms, 392 k-points): 47 s on 4 vCPUs (Intel Xeon)."]}}